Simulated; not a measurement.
{"formula": "BiScTe3", "space_group": "R3m", "property": "self-trapping of a carrier as a small polaron", "of": {"carrier": "electron"}, "method": {"name": "r²SCAN+rVV10 supercell at one k-point, searched from several distortions in PBEsol, with the carrier's self-interaction avoided by taking its energy from an orbital of the distorted, neutral cell and its forces from a run with a twentieth of it", "program": "VASP 6.6.1, with our DFT code for the permittivities", "known_error": "In 34 cases in oxides and halides, of which only three were free holes, it agreed with measurement on whether a carrier traps itself."}, "notes": ["A starting distortion around a single atom was calculated for Sc and Bi, and for no other element.", "Only a few of the crystal's bonds and sites were distorted, so a trap elsewhere isn't ruled out.", "The values leave out spin–orbit coupling.", "The remaining notes are on the crystal's structure and ground state.", "Without spin–orbit coupling, the gap in r²SCAN+rVV10 of a compound of Pb, Bi or Po can be far wider than the real one, as it is in PbTe and Bi₂Te₃.", "With spin–orbit coupling a gap in r²SCAN+rVV10 is usually too narrow, so it needn't be nearer the real one than the gap without."], "values": {"trapping_energy_eV": 0.0}, "structure": {"cell": {"a": 4.248, "c": 30.965}, "sites": [["Bi", "3a", 0, 0, 0], ["Sc", "3a", 0, 0, 0.2038], ["Te", "3a", 0, 0, 0.3895], ["Te", "3a", 0, 0, 0.5946], ["Te", "3a", 0, 0, 0.8221]], "relaxed_in": "r²SCAN+rVV10", "starting_structure": "a calculated one, made by putting other elements into a structure from the Materials Project or the Crystallography Open Database and relaxing it with the learned potential PET-OMat"}, "ground_state": {"method": "r²SCAN+rVV10", "program": "our DFT code", "energy_above_hull_meV_per_atom": 23, "magnetic_order": "none"}, "notes_on_the_results": {"notes": ["The supercell has 50 atoms, and its images lie 11.2 Å apart. In that cell, at one mean-value k-point, away from Γ, VASP relaxed four starting distortions with PBEsol, in which none bound the electron, and then the likeliest of them with r²SCAN+rVV10. In r²SCAN+rVV10, at that k-point, the undistorted cell's lowest empty orbital is 66% on Sc, 19% on Bi and 15% on Te, counting only what lies within spheres about the atoms, which would miss much of it if it is s-like.", "No self-trapped electron was found. From the likeliest starting structure it spread too far to count as localised in both functionals, even when the forces that it exerts on the atoms were artificially increased. So the trapping energy is given as 0. A large polaron, wider than the cell, isn't ruled out."]}, "run_times": {"this_property": ["Our DFT code, r²SCAN single point, 2 runs (5 atoms): 5 s (64 k-points) and 17 s (338 k-points) on 4 vCPUs (Intel Xeon).", "Our DFT code, r²SCAN single point with band energies, 4 runs (5 atoms, 64 k-points): from 5 s (bands at 19 k-points) to 8 s (bands at 49 k-points) on 4 vCPUs, summing to 26 s.", "Our DFT code, r²SCAN DFPT Γ-point phonons, permittivity and Born charges with their ground state (5 atoms, 169 k-points, further k-points of its own for the field's response): 38 s on 16 vCPUs (AMD EPYC)."]}}